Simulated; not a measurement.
{"film": "amorphous In–Si–Zn oxide (In:Si:Zn = 3:1:2)", "defect": "an oxygen vacancy", "series": "Oxygen vacancies in amorphous In–Si–Zn oxide (In:Si:Zn = 3:1:2), from site to site", "method": "Plane-wave PAW DFT in our DFT code, at the one k-point (¼, ¼, ¼) and at the film's own fixed lattice. r²SCAN found the structures, with the middle of a smooth cutoff at 330 eV in the searches and then at 540 eV. HSE06, DD-PBE0 and HISS are single points at those structures, at 510 eV. DD-PBE0 has 1/ε∞ = 0.282 of exact exchange, by the film's calculated ε∞, and HISS is a double range-separated hybrid. An even number of electrons was relaxed without spin, and then tested for a lower magnetic state in r²SCAN, but in the hybrids only at saddles with a narrow gap. \"HSE06, relaxed\" is no single point, but has each structure converged again in HSE06. At each charge DFT relaxed starting structures about the site, and for a full shell that stayed there a learned potential proposed more. The lowest form at the site was taken, which needn't be the lowest in the cell. Where hops were searched, it then settled, step by step, into any lower minimum that it reaches with its electrons kept, either over less than 0.2 eV or, if that minimum is no hop away, by a way no higher than its lowest hop. Values are for the settled form unless they say otherwise. A vacancy lies at that O site of the perfect film which is left over when all O are matched to those by the least movement, so it can move while trapped electrons stay on some of the same metals. An ionised one often settles at another site, and its main level then includes that move. Annealing, which wasn't done, would let an ionised one find lower sites and the glass close up further about it, and so raise its levels. Where no other start held two electrons, some moved metals or an O by 1 to 3 Å to make room for them, and how fast such a form arises is unknown. A formation energy has the Fermi level at the conduction edge, counts O from ½O₂ and H from ½H₂ at rest, and has Kumagai and Oba's correction for a charge's images. A level (q/q′) is the Fermi level at which those charges tie. Levels are counted from the same method's conduction edge in the perfect cell, with its atoms at rest, so a negative one is in the gap and a positive one in the band. That edge is at Γ, from a 2×2×2 mesh. Electrons that spread over more than a quarter of the atoms are the band's, and give no value. Atoms' shares and charges, lengths and harmonic wavenumbers are r²SCAN's. A free energy adds the ideal gas and three modes for each atom that comes or goes, and no other change in the film's vibrations or edges. To see whether the glass itself had relaxed, each full shell's form was undone, with any missing O put back in the best of up to 25 holes. A form one hop away wasn't, and may include such a gain. It's the end of one of the lowest few hops, and others may end lower. A metal counts as bonded to O and to H within 2.65 and 2.45 Å for In, 2.15 and 1.95 Å for Si and 2.5 and 2.25 Å for Zn. A bond to O is broken or made if it passes that by 0.15 Å on both sides. Coordinates are in Å from the O, the vacant site, the H or the middle of two H.", "film's_making": "The film is modelled by 6 cubic and periodic cells of 145 atoms, with no surface and no hydrogen of their own. They're fully oxidised (In at +3, Si at +4, Zn at +2), so no cation dopes them, and they have no carriers. A learned potential cooled each from a melt, at 30 K/ps from 1,900 to 700 K, at no pressure. Its cations began mixed at random, and cells so small can't show whether they would separate. r²SCAN relaxed the cells to zero pressure, though a cube keeps a shear stress, mostly of 1 to 2 GPa, and aged them: it put a vacancy (neutral, and +2) or a proton at each O, or a hydride beside each metal atom, relaxed, undid that and relaxed again, and kept forms that were over 0.04 eV lower with no O–O or metal–metal bond. A wider search can still find lower ones. A sputtered or ALD film isn't made so, and its structure may differ.", "known_errors": "A random sample of defects was repeated, across some tens of amorphous oxides of In or Sn with various other cations. At the same structures, 34 r²SCAN levels differed in VASP by 0.03 eV, and 70 formation energies by 0.05 (root mean squares; 2 and 4% of the gap). From each method's conduction edge, 136 levels lay on average 0.53 eV higher in r²SCAN than in the RPA with G₀W₀'s edge, and 0.38 higher in HSE06 (20 and 14% of G₀W₀'s gap). DD-PBE0's and HISS's differed from the RPA's by 2 and 4% of it (root mean squares), though their gaps are 19 and 23% wider. None of those was a one-electron level, or that of a hydroxyl's own search. The following tests are of the same methods in amorphous In–Ga–Zn oxides, and not in this film. At 34 sites r²SCAN's search was repeated with twice the effort and another seed. Of their 60 forms, 49 kept their energy within 0.05 eV. Seven came out lower, by up to 0.4 eV (about 30% of r²SCAN's gap), and four higher, by up to 0.75. Forms in five compositions were relaxed again in cells eight times as large, in r²SCAN at the lower cutoff and with no new search. Some bare vacancies then gave their electrons to the band, and fell by 0.4 to 1.5 eV (30% of r²SCAN's gap or more), so the small cell can hold forms that a film wouldn't. They were all three neutral ones whose filled level lay within 0.3 eV of the conduction edge, three of 13 from there to 0.7, and seven of nine at +1 within 0.6, but none of 13 deeper forms. With electrons kept at the defect, 39 levels moved by 0.05 eV (root mean square; 4% of that gap), and 81 formation energies by 0.06, but 20 others, in which more than five atoms move over 0.5 Å, by 0.18 (15%). Where the ionised vacancy barely stays at its site, how far it settles depends on the search. ", "lab_check": "Nothing that this method gives for defects in this film has been checked against measurements. Against six measured amorphous oxides with Sn or Mg, HSE06's gaps were on average 31% too narrow, and HISS's and DD-PBE0's 12 and 15% off (root mean squares). What follows is of the same method in oxides of In, Ga and Zn alone. We found no measured thermodynamic level or formation energy of this defect in an amorphous film, so those and their trends with composition are unchecked. In crystalline ZnO, each method makes the vacancy deep, with no stable +1 charge, as is observed. Its filled level's depth there was 32% (1.0 eV) less than its absorption peak's energy in HSE06, which misses our bar of 0.8 eV, and 9 to 11% less in DD-PBE0 and HISS. With no bar set, 53 neutral vacancies' filled levels in amorphous InGaZnO₄ were compared with the mean optical depths of states in two sorts of transistor, which were put down to vacancies only by comparison with DFT. On average HSE06's were 17 and 31% too shallow, DD-PBE0's 36 and 13% too deep, and HISS's within 15%. HSE06's gap of amorphous InGaZnO₄ is 21% under measured ones, and DD-PBE0's and HISS's are 8 to 9% over.", "cell": {"atoms": "In30 Si10 Zn20 O85", "side_Å": 12.23, "film's_density_g/cm³": 5.81}, "site": "cell 5, site 95 (In2Zn2), an O that was chosen at random, apart from its cell's others, but its defect then led to a lower form of the cell, in which it needn't be a typical one", "that_O_in_the_perfect_film": {"its_metals_(and_how_many_O_each_has)": "Zn at 2.02 Å (4 O), In at 2.09 Å (6 O), Zn at 2.15 Å (5 O), In at 2.22 Å (6 O)", "Bader_charge_e": -1.29, "electron's_potential_energy_over_the_mean_at_O_eV": 0.55, "atoms_within_3.5_Å_xyz": "O 0.00 0.00 0.00; Zn 1.18 -1.63 0.22; In -0.32 0.48 -2.01; Zn -1.58 -1.45 0.15; In 0.99 1.08 1.66; O 1.28 -1.17 2.12; O -2.07 -0.77 -1.66; O -0.25 -2.75 -0.60; O 0.01 2.89 0.78; O -1.74 2.06 -1.38; O 2.90 1.11 0.81; O -0.55 0.64 3.12; Zn -1.95 2.60 0.53; O 0.58 -1.15 -3.04; O -1.82 -2.05 2.01; O 1.15 2.08 -2.47"}, "cell's_gap_eV": {"r²SCAN": 1.5, "HSE06": 2.57, "DD-PBE0": 3.58, "HISS": 3.47, "HSE06, relaxed": 2.65}, "calculated_static_permittivity_in_the_correction": 13.3, "charges": [{"charge": "+2", "starting_structures": "30, of which 2 went to another place or bonding", "film's_change": {"furthest_move": "O by 1.15 Å", "move_over_0.5_Å": "16 O, 1 Si, 4 Zn and 2 In", "bonds_broken": "7 In–O, 1 Si–O and 4 Zn–O", "bonds_made": "7 In–O, 1 Si–O and 4 Zn–O"}, "atoms_within_3.5_Å_xyz": "O -1.44 -0.64 -1.08; Zn -0.99 -1.61 0.59; O 0.82 -1.09 1.48; O 0.01 2.05 0.21; In -0.25 0.70 -2.10; In 1.03 1.01 1.77; Zn 1.55 -1.96 -0.02; O -0.02 -2.90 -0.51; O -1.97 1.96 -1.52; Zn -1.91 2.54 0.42; O 2.90 1.09 0.84; O 0.67 -1.04 -2.96; O -0.54 0.52 3.25", "formation_energy_eV": {"r²SCAN": 2.83, "HSE06": 2.99, "DD-PBE0": 3.9, "HISS": 4.01}, "of_which_the_images'_correction_in_r²SCAN_eV": 0.35, "a_lower_form_one_hop_away": {"hop": "the vacancy moves", "barrier_in_r²SCAN_eV": 1.06, "formation_energy_eV": {"r²SCAN": 2.13, "HSE06": 2.24, "DD-PBE0": 3.11, "HISS": 3.1, "HSE06, relaxed": 2.32}}}, {"charge": "+1", "starting_structures": "6, of which 2 gave electrons to the conduction band", "trapped_electrons": {"of_the_highest_filled_level": "In with 5 O has 23% (and gains 0.40 e), Zn with 3 O has 16% (and gains 0.24 e)", "closest_of_those_metals": "In–Zn at 3.00 Å, against 3.42 in the perfect film"}, "film's_change": {"furthest_move": "O by 1.72 Å", "move_over_0.5_Å": "11 O, 3 In, 1 Zn and 2 Si", "bonds_broken": "4 In–O, 1 Si–O and 4 Zn–O", "bonds_made": "7 In–O, 1 Si–O and 3 Zn–O"}, "trapped_electrons'_Kohn–Sham_level_eV": {"r²SCAN": -0.71, "HSE06": -1.28, "DD-PBE0": -2.19, "HISS": -1.85}, "formation_energy_eV": {"r²SCAN": 4.23, "HSE06": 4.34, "DD-PBE0": 4.83, "HISS": 5.04}, "of_which_the_images'_correction_in_r²SCAN_eV": 0.11}, {"charge": "0", "starting_structures": "36, of which 10 gave electrons to the conduction band", "trapped_electrons": {"of_the_highest_filled_level": "In with 5 O has 24% (and gains 0.70 e), Zn with 3 O has 15% (and gains 0.32 e)", "closest_of_those_metals": "In–Zn at 2.78 Å, against 3.42 in the perfect film"}, "film's_change": {"furthest_move": "In by 0.53 Å", "move_over_0.5_Å": "1 In", "bonds_broken": "1 In–O", "bonds_made": "2 In–O"}, "atoms_within_3.5_Å_xyz": "Zn 1.05 -1.39 -0.07; In -0.15 0.39 -1.83; In 1.12 1.08 1.79; O 1.35 -1.05 1.79; Zn -1.83 -1.83 0.09; O -2.13 -0.82 -1.56; O 0.04 2.73 0.80; O -0.29 -2.78 -0.62; O -1.69 2.03 -1.37; O -0.53 0.59 3.16; Zn -1.94 2.58 0.51; O 2.98 1.19 0.84; O 0.53 -1.27 -3.09; O -1.92 -2.07 2.01; O 1.23 2.12 -2.50", "trapped_electrons'_Kohn–Sham_level_eV": {"r²SCAN": -0.34, "HSE06": -0.79, "DD-PBE0": -1.64, "HISS": -1.17, "HSE06, relaxed": -0.93}, "formation_energy_eV": {"r²SCAN": 3.67, "HSE06": 3.49, "DD-PBE0": 3.57, "HISS": 3.94, "HSE06, relaxed": 3.49}}], "level_(+2/0)_from_the_conduction_edge_eV": {"r²SCAN": 0.42, "HSE06": 0.25, "DD-PBE0": -0.16, "HISS": -0.03}, "that_level_with_the_lower_forms_one_hop_away_eV": {"r²SCAN": 0.77, "HSE06": 0.62, "DD-PBE0": 0.23, "HISS": 0.42, "HSE06, relaxed": 0.58}, "stable_charge_at_the_conduction_edge,_before_any_hop": {"r²SCAN": "+2", "HSE06": "+2", "DD-PBE0": "0", "HISS": "0"}, "those_methods_agree_on_it": false, "levels_with_every_charge_at_the_chosen_site_eV": {"(+2/+1)": {"r²SCAN": 1.4, "HSE06": 1.35, "DD-PBE0": 0.93, "HISS": 1.03}, "(+1/0)": {"r²SCAN": -0.57, "HSE06": -0.84, "DD-PBE0": -1.25, "HISS": -1.1}}, "correlation_energy_U_there,_the_second_electron's_level_less_the_first's_eV": {"r²SCAN": -1.97, "HSE06": -2.19, "DD-PBE0": -2.18, "HISS": -2.13}, "notes": ["Adding this defect and undoing it lowered the cell by 0.17 eV in r²SCAN, so the search began again from the lower cell, in which the chosen O may have moved, and all values are counted from that.", "At charge +2, relaxing in HSE06 led to another structure, with a move of 1.7 Å, so that has no value.", "At charge +2, the film doesn't go back once the defect is undone, but in r²SCAN stays 0.13 eV over where it began.", "At charge +1, relaxing in HSE06 led to another structure, with a move of 0.5 Å, so that has no value.", "At charge +1, the search's lowest form didn't keep its electrons at the full cutoff, so this is the next that did, which lay 0.62 eV higher in the search.", "In DD-PBE0 and HISS, the other charge is the stable one after that hop."], "note_on_the_runs": "A run of rough relaxations has up to four, with the time of all and the steps of the longest.", "run_times": ["rough r²SCAN relaxations of a search, in our DFT code, 79 runs (144 to 145 atoms): 64 to 2,326 s each on 4 vCPUs (AMD EPYC, AMD EPYC 9755, Intel Xeon).", "relaxations with a learned potential, and not DFT, 4 runs (144 atoms): 3 to 7 s each on one shared H100.", "r²SCAN relaxation and single point, in our DFT code, 8 runs (144 to 145 atoms): 130 to 1,331 s each on 8 vCPUs (AMD EPYC, AMD EPYC 9755, Intel Xeon).", "single points in HSE06, DD-PBE0, HISS, with the search for lower states, in our DFT code, 5 runs (144 to 145 atoms): 44 to 128 s each on one H100.", "HSE06 relaxation and single point, in our DFT code, 5 runs (144 to 145 atoms): 22 to 62 s each on one H100.", "the molecule O₂ in each method, in our DFT code (2 atoms): 42 s on one H200.", "r²SCAN force constants by finite differences, in our DFT code (145 atoms): 192 s on 8 vCPUs (Intel Xeon).", "single points in r²SCAN, HSE06, DD-PBE0, HISS, with the search for lower states, in our DFT code (145 atoms): 92 s on one H100.", "single points in HSE06, with the search for lower states, in our DFT code (145 atoms): 31 s on one H100."]}